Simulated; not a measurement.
{"formula": "Zr3N4", "space_group": "Pnma", "property": "Seebeck coefficient against doping and temperature", "of": {"carriers": "holes"}, "method": {"name": "Boltzmann equation at a constant relaxation time, on r²SCAN's bands with spin–orbit coupling", "program": "The DFT code and BoltzTraP2 26.3.1", "known_error": "In our only tests with gaps over 1 eV in r²SCAN, on three oxides and TiCoSb, whose gaps reach 2.2 eV, it fell short of all 14 measured coefficients, typically by a third. Our checks add no k-points between the lines that a note describes, so a value can occasionally be off by several times what they show, above all where many bands cross near an edge, as in a supercell."}, "notes": ["Each mass is that of one parabolic band with as many holes and the same conductivity or Seebeck coefficient.", "The values without an axis are for grains of all orientations side by side.", "While one sign of carrier conducts, the coefficient depends on how the relaxation time changes with energy, and not on its length. The second set of values has scattering in proportion to the density of states, which in doped crystals missed measurements by more, nearly always falling short, and sometimes had the wrong sign.", "Doping only moves the Fermi level in the static crystal's bands, which is crude at 10²¹ per cm³. Phonon drag and polarons are left out, and whether the crystal can be so doped or so heated isn't calculated.", "The remaining notes are on the crystal's structure and ground state.", "The gap in r²SCAN is typically 20 to 30% too narrow, by our tests."], "caution": "Some of these results are doubtful; see the notes after them.", "values": {"net_doping_per_cm3": [1e+18, 1e+19, 1e+20, 1e+21], "seebeck_coefficient_microvolt_per_K": {"300 K": [475, 281, 118, 48], "600 K": [585, 389, 206, 86], "900 K": [656, 461, 271, 120]}, "seebeck_coefficient_with_scattering_by_density_of_states_microvolt_per_K": {"300 K": [413, 220, 63, 14], "600 K": [508, 311, 129, 21], "900 K": [569, 372, 182, 39]}, "seebeck_coefficient_by_axis_microvolt_per_K": {"a": {"300 K": [479, 285, 122, 40], "600 K": [588, 391, 206, 69], "900 K": [649, 452, 259, 93]}, "b": {"300 K": [467, 272, 104, 54], "600 K": [569, 372, 190, 103], "900 K": [648, 456, 270, 146]}, "c": {"300 K": [483, 290, 133, 59], "600 K": [613, 416, 235, 102], "900 K": [687, 492, 301, 138]}}, "conductivity_over_relaxation_time_1e18_per_ohm_m_s": {"300 K": [0.033, 0.32, 2.8, 18], "600 K": [0.026, 0.26, 2.4, 17], "900 K": [0.022, 0.21, 2.0, 16]}, "conductivity_over_relaxation_time_by_axis_1e18_per_ohm_m_s": {"a": {"300 K": [0.047, 0.46, 4.2, 27], "600 K": [0.039, 0.38, 3.6, 25], "900 K": [0.031, 0.31, 3.0, 21]}, "b": {"300 K": [0.037, 0.37, 3.0, 14], "600 K": [0.027, 0.27, 2.4, 15], "900 K": [0.021, 0.21, 1.9, 15]}, "c": {"300 K": [0.014, 0.14, 1.3, 13], "600 K": [0.013, 0.13, 1.3, 12], "900 K": [0.012, 0.12, 1.2, 11]}}, "undoped_seebeck_coefficient_microvolt_per_K": {"900 K": 135}, "undoped_seebeck_coefficient_with_scattering_by_density_of_states_microvolt_per_K": {"900 K": 501}, "undoped_seebeck_coefficient_by_axis_microvolt_per_K": {"a": {"900 K": 831}, "b": {"900 K": -296}, "c": {"900 K": 217}}, "undoped_conductivity_over_relaxation_time_1e18_per_ohm_m_s": {"900 K": 0.0015}, "undoped_conductivity_over_relaxation_time_by_axis_1e18_per_ohm_m_s": {"a": {"900 K": 0.0013}, "b": {"900 K": 0.0023}, "c": {"900 K": 0.00078}}, "undoped_carriers_of_each_sign_per_cm3": {"900 K": 4e+16}, "fermi_level_below_the_valence_band_top_eV": {"300 K": [-0.08, -0.01, 0.07, 0.27], "600 K": [-0.22, -0.1, 0.04, 0.25], "900 K": [-0.4, -0.22, -0.03, 0.22]}, "conductivity_mass_in_electron_masses": {"300 K": [0.86, 0.88, 1.0, 1.6], "600 K": [1.1, 1.1, 1.2, 1.6], "900 K": [1.3, 1.3, 1.4, 1.8]}, "seebeck_mass_in_electron_masses": {"300 K": [0.86, 0.87, 0.95, 1.6], "600 K": [1.0, 1.0, 1.1, 1.5], "900 K": [1.2, 1.2, 1.2, 1.5]}, "highest_power_factor_over_relaxation_time_1e10_W_per_m_K2_s": {"300 K": 4.2, "600 K": 13, "900 K": 23}, "doping_at_that_power_factor_per_cm3": {"300 K": 1e+21, "600 K": 7e+20, "900 K": 8e+20}, "seebeck_coefficient_at_that_power_factor_microvolt_per_K": {"300 K": 48, "600 K": 98, "900 K": 135}, "with_a_coefficient_of_at_least_100_microvolt_per_K": {"highest_power_factor_over_relaxation_time_1e10_W_per_m_K2_s": {"300 K": 3.9, "600 K": 13}, "doping_at_that_power_factor_per_cm3": {"300 K": 8e+19, "600 K": 7e+20}, "seebeck_coefficient_at_that_power_factor_microvolt_per_K": {"300 K": 129, "600 K": 102}}, "gap_of_these_bands_eV": 1.41}, "structure": {"cell": {"a": 9.797, "b": 3.282, "c": 10.817}, "sites": [["Zr", "4c", 0.0691, 0.25, 0.1249], ["Zr", "4c", 0.1069, 0.25, 0.5935], ["Zr", "4c", 0.2308, 0.25, 0.8529], ["N", "4c", 0.006, 0.25, 0.7745], ["N", "4c", 0.2624, 0.25, 0.2151], ["N", "4c", 0.3567, 0.25, 0.4819], ["N", "4c", 0.397, 0.25, 0.9723]], "relaxed_in": "r²SCAN", "starting_structure": "a calculated one from the Materials Project"}, "ground_state": {"method": "r²SCAN", "program": "dft", "energy_above_hull_meV_per_atom": 0, "magnetic_order": "none"}, "notes_on_the_results": {"notes": ["The bands have a gap of 1.41 eV, against a gap of 1.42 eV without spin–orbit coupling.", "Within 0.3 eV of their top, the valence bands have maxima at Γ (one valley).", "The sums count the calculated bands' states within 1.2 eV of the band edges, with BoltzTraP2's limit on the Fermi function's argument (fd._FD_XMAX) set to 60. For the second set, our script finds the mean squared velocity at each energy in bins of 0.005 meV, on up to eight randomly shifted k-meshes.", "BoltzTraP2 interpolated the bands from 541 k-points that symmetry leaves distinct, and misses further points near the edges by about 1 meV. The crystal's lattice planes lie up to 10.8 Å apart, so each k-point near a band edge was put on a line of 16 across the zone, at right angles to those planes. As a check, the sums were repeated with lines of half as many, and with a Fourier series that is smoother from one line to the next, each time with other random shifts. That changes the given tables of Seebeck coefficients and conductivities by 2% or less, with a coefficient's size taken as at least 86 μV/K and at most 500.", "The undoped values hang on the gap, and the coefficient above all on the assumption that electrons and holes have the same relaxation time. At 900 K they hold only for a perfect crystal, since a real one's defects can outnumber so few carriers. At 300 and 600 K so few carriers cross the gap that they aren't given.", "The highest power factor is sought among the dopings of 10¹⁷ to 10²¹ per cm³ that give the coefficient the carriers' own sign, and leave the Fermi level within 0.5 eV of the gap. At 300 K it is still rising at one of those limits. At 300 and 600 K its coefficient is under 100 μV/K in size, so the carriers' own conduction of heat would leave a poor thermoelectric."]}, "run_times": {"this_property": ["r²SCAN+SOC single point with band energies, 6 runs (28 atoms, 32 k-points): from 36 s (bands at 30 k-points) to 7.7 min (bands at 121 k-points) on 16 vCPUs, summing to 18 min.", "BoltzTraP2, band interpolation and Boltzmann transport, 3 runs (28 atoms, 16 bands): from 12 s (288 irreducible k-points) to 18 s (541 irreducible k-points) on 4 vCPUs (AMD EPYC), summing to 44 s.", "BoltzTraP2, band interpolation and search for valleys (28 atoms, 16 bands, 184 irreducible k-points): 2 s on 4 vCPUs (AMD EPYC).", "Together these used 4.8 vCPU-hours."]}}